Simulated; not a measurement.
{"formula": "Ba2Zn3Si", "space_group": "Fmmm", "property": "electric field gradients and quadrupole couplings", "method": {"name": "r²SCAN", "program": "dft", "known_error": "In our tests on 74 crystals, 83 quadrupole couplings of various elements lay typically 10% from the measured ones, and within 25% four times in five, though small ones can be far off."}, "notes": ["The gradients are for atoms at rest. Vzz is the tensor's principal value of largest size. A coupling is the size of eQVzz/h, for the isotope's tabulated quadrupole moment Q (Stone, IAEA, INDC(NDS)-0833, 2021). A site's number counts its element's sites in the structure's order."], "caution": "Some of these results are doubtful; see the notes after them.", "values": {"sites": {"Ba1": {"Vzz_1e21_V_per_m2": 7.51, "asymmetry": 0.87, "isotope": "137Ba", "quadrupole_coupling_size_MHz": 42.9, "highest_NQR_line_MHz": 24.0}, "Ba2": {"Vzz_1e21_V_per_m2": -5.73, "asymmetry": 0.08, "isotope": "137Ba", "quadrupole_coupling_size_MHz": 32.7, "highest_NQR_line_MHz": 16.4}, "Zn1": {"Vzz_1e21_V_per_m2": 9.42, "asymmetry": 0.53, "Vzz_axis": "along b", "isotope": "67Zn", "quadrupole_coupling_size_MHz": 27.8, "highest_NQR_line_MHz": 7.95}, "Zn2": {"Vzz_1e21_V_per_m2": 7.45, "asymmetry": 0.7, "Vzz_axis": "along b", "isotope": "67Zn", "quadrupole_coupling_size_MHz": 22.0, "highest_NQR_line_MHz": 6.11}, "Si": {"Vzz_1e21_V_per_m2": -0.53, "asymmetry": 0.86}}}, "structure": {"cell": {"a": 9.037, "b": 9.532, "c": 15.432}, "sites": [["Ba", "8f", 0.25, 0.25, 0.25], ["Ba", "8h", 0, 0.229, 0], ["Zn", "8i", 0, 0, 0.1742], ["Zn", "16n", 0.2364, 0, 0.4154], ["Si", "8i", 0, 0, 0.3354]], "relaxed_in": "r²SCAN", "starting_structure": "a calculated one from the Alexandria database"}, "ground_state": {"method": "r²SCAN", "program": "dft", "energy_above_hull_meV_per_atom": 43, "magnetic_order": "none"}, "notes_on_the_results": {"notes": ["At Ba1, Ba2 and Si, a coarser mesh of k-points may change the gradient by up to a quarter, or by 0.04 × 10²¹ V/m² where it is small.", "Where the asymmetry is near 1, Vzz's sign and axis say little."]}, "run_times": {"this_property": ["r²SCAN single point with electric field gradients, 2 runs (12 atoms): 14 s (288 k-points) and 17 s (600 k-points) on 16 vCPUs (AMD EPYC)."]}}